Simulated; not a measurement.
{"formula": "Ag2CO3", "space_group": "P2_1/m", "property": "point defect", "of": {"defect": "S on O's site", "site": ["O", "2e", 0.9721, 0.25, 0.9607]}, "method": {"name": "HSE06 supercell at one k-point, with the atoms held where r²SCAN left them after a search in PBEsol, and corrected for its size", "program": "VASP 6.6.1, with our DFT code for the band gap and the permittivities, and pydefect 0.10.1 for the correction"}, "notes": ["VASP then ran HSE06 on one of the defect's structures and on the perfect cell, with the atoms held. Those are the states that were stable in r²SCAN or might become so, and the hybrid hasn't tested any other charge. The valence-band top is the perfect cell's highest level, moved by r²SCAN's step from its k-point to the true top, and the gap of 1.9 eV is HSE06's by our DFT code.", "An electron that might trap itself beside it wasn't sought. Only the nearest neighbours are listed, so longer bonds may be left out.", "The remaining notes are on the crystal's structure and ground state.", "r²SCAN puts Cu's and Ag's filled d levels too high, so such a compound's gap is typically 0.8 to 1.5 eV too narrow, and can close."], "caution": "Some of these results are doubtful; see the notes after them.", "values": {"host_band_gap_eV": 1.88, "stable_charges": [0], "transition_levels": []}, "structure": {"cell": {"a": 3.182, "b": 9.643, "c": 4.901, "beta": 93.57}, "sites": [["Ag", "4f", 0.2359, 0.0716, 0.2007], ["C", "2e", 0.7958, 0.25, 0.715], ["O", "2e", 0.9721, 0.25, 0.9607], ["O", "4f", 0.2915, 0.6348, 0.4066]], "relaxed_in": "r²SCAN", "starting_structure": "a measured one from the Crystallography Open Database"}, "ground_state": {"method": "r²SCAN", "program": "our DFT code", "energy_above_hull_meV_per_atom": 0, "magnetic_order": "none"}, "notes_on_the_results": {"notes": ["Charges from +2 to −2 were calculated, in a supercell of 72 atoms whose images lie 9.8 Å apart. There, at one mean-value k-point, away from Γ, VASP relaxed 15 defect structures with PBEsol, and then, with r²SCAN, the best at each charge that the defect held. A relaxation stops, often at its first step in the second functional, once it is predicted to gain under 4 meV more in the first or 8 meV in the second, and that gain is counted. One that runs out of steps may have up to 50 meV left. The size correction (after Kumagai and Oba) uses a static permittivity taken as 8.9 to 16.7 by axis. In our DFT code's perturbation theory with r²SCAN a polar vibration is too near zero in frequency to fix the permittivity, and that vibration is taken as real and very soft. Of two sites it is on the one that is lowest at a charge of 0, by 0.41 eV in PBEsol. Its other charges were started only there, and on another site its levels may differ.", "The defect is neutral at every Fermi level, with no level found in the gap. No positive state was found to be stable in the gap. No negative state was found to be stable in the gap.", "Counting from the valence-band top, the study from r²SCAN's energies, in the same gap, has no level in the gap.", "At a charge of 0, it has 1 C at 1.79 Å and 2 Ag at 2.34 to 2.37 Å, where O had 1 C at 1.30 Å and 2 Ag at 2.22 Å, and lies 0.4 Å off the site."], "on_the_method": {"known_error": "This sort of defect wasn't checked systematically, but donors' levels deeper than 0.1 eV were 0.3 eV from measured ones on average, and anion vacancies' 0.5 eV."}}, "run_times": {"this_property": ["Our DFT code, r²SCAN single point (12 atoms, 56 k-points): 8 s on 4 vCPUs (Intel Xeon 6975P-C).", "Our DFT code, HSE06 single point with band energies (12 atoms, 108 k-points, bands at 5 k-points): 65 s on 16 vCPUs (AMD EPYC).", "Our DFT code, r²SCAN single point with band energies (12 atoms, 135 k-points, bands at 4 k-points): 7 s on 4 vCPUs (Intel Xeon).", "Our DFT code, r²SCAN DFPT Γ-point phonons, permittivity and Born charges with their ground state (12 atoms, 96 k-points, further k-points of its own for the field's response): 5.8 min on 4 vCPUs (Intel Xeon Platinum 8375C).", "Our DFT code, r²SCAN DFPT Γ-point phonons with their ground state (12 atoms, 432 k-points): 5 s on one H100 GPU.", "pydefect, finite-size charge corrections, 11 runs: 2 to 3 s each on 4 vCPUs (AMD EPYC), summing to 30 s.", "Its runs, timed or not, include those on the perfect crystal, and the semilocal search for the defect's structures."]}}